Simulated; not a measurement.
{"formula": "Cs3NaOs2O8", "space_group": "P-3m1", "property": "refractive index and optical absorption", "method": {"name": "r²SCAN by independent particles, moved to HSE06's gap, without excitons, local fields, phonons or spin–orbit coupling", "program": "dft", "known_error": "We have no test on magnets, and in our tests on 54 other crystals with direct gaps over 1.2 eV, it missed the refractive index measured below the gap by 3% on average."}, "notes": ["In a magnet one shift for all transitions is crude, and those within an ion's own shell, which colour many such crystals, are missing. If p, d or f levels of Os form a band edge, spin–orbit coupling mixes them, which can brighten a weak or forbidden transition, though not one that parity forbids.", "Spin–orbit coupling, which is left out, may change the gap and this spectrum.", "The onsets share the error of HSE06's gap. In our one test on a magnet of a 4d or 5d metal HSE06's gap was about 2 eV wider than the measured one, and in 44 magnetic insulators of 3d metals it missed by 0.7 eV on average.", "The remaining notes are on the crystal's structure and ground state.", "With spin–orbit coupling a gap in r²SCAN is usually too narrow, so it needn't be nearer the real one than the gap without.", "The magnetic orders were compared without spin–orbit coupling, which is strong on Os, and can change which is lowest.", "r²SCAN can choose the wrong magnetic order, or give one to a crystal that really has none."], "caution": "Some of these results are doubtful; see the notes after them.", "structure": {"cell": {"a": 6.291, "c": 8.303}, "sites": [["Cs", "1a", 0, 0, 0], ["Cs", "2d", "1/3", "2/3", 0.3386], ["Na", "1b", 0, 0, 0.5], ["Os", "2d", "1/3", "2/3", 0.7731], ["O", "2d", "1/3", "2/3", 0.9858], ["O", "6i", 0.1807, 0.8193, 0.6883]], "relaxed_in": "r²SCAN", "starting_structure": "a calculated one, made by putting other elements into a structure from the Materials Project or the Crystallography Open Database and relaxing it with the learned potential PET-OMat"}, "values": {"refractive_index_at_long_wavelengths": 1.85, "electronic_permittivity": 3.42, "refractive_index_at_589_nm": 1.93, "refractive_index_at_589_nm_by_polarisation": {"across c": 1.91, "along c": 1.96}, "birefringence_at_long_wavelengths": 0.054, "birefringence_at_589_nm": 0.058, "abbe_number": null, "onset_of_direct_absorption_at_1_per_μm_eV": 2.53, "onset_above_band_gap_eV": 0.06, "onset_of_direct_absorption_at_10_per_μm_eV": 2.7, "direct_absorption_at_589_nm_per_μm": 0, "efficiency_of_an_ideal_solar_cell_0.5_μm_thick_by_direct_absorption_percent": 9.1}, "ground_state": {"method": "r²SCAN", "program": "dft", "energy_above_hull_meV_per_atom": 38, "magnetic_order": "antiferromagnetic"}, "notes_on_the_results": {"notes": ["Every transition is moved up by 1.20 eV, which makes the least direct gap 2.52 eV, as in HSE06. The band gap in HSE06 is 2.47 eV, and without phonons nothing is absorbed between the two.", "The transition across r²SCAN's least direct gap is weak: its Kane energy 2|p|²/m is 0.04 eV, as a mean over polarisations (0.05 across c and 0.00 along c). The first transition at that point whose mean Kane energy is 1 eV or more lies 3.00 eV higher.", "The polarisations' onsets lie close together: their spread, from where one reaches 1 per μm to where all do, is 0.05 eV.", "Up to 10 eV, the mean ε₂, smoothed by 0.1 eV, has 6 peaks, of which the lowest in energy and the most prominent are 0.78 at 2.7 eV, 4.4 at 5.6 eV, 4.8 at 7.0 eV and 5.1 at 9.4 eV.", "The mean index rises by 0.1873 from 656 to 486 nm, for an Abbe number of 5.0, which doesn't count, since the crystal absorbs at or near those wavelengths.", "Sunlight (AM1.5G) offers 6.6 mA/cm² above the band gap of 2.47 eV, of which a film 500 nm thick on a mirror, with no reflection at its front, absorbs 4.6 by direct transitions. With only the radiative loss of a perfect absorber with that gap, a film's efficiency would be 9.1%.", "The order of its spins splits polarisations that the given structure makes alike, so the spread of the onsets is unsure, and the birefringence may owe something to that order.", "The remaining notes are on the crystal's structure and ground state.", "Without a U, the gap in r²SCAN of a compound with moments on an open d shell can be several times too narrow."]}, "run_times": {"this_property": ["HSE06 single point with band energies (28 atoms, 18 k-points, bands at 7 k-points, spin-polarised): 94 s on 32 vCPUs (Intel Xeon).", "r²SCAN single point with independent-particle optics (28 atoms, 72 k-points, 245 bands, k·p interpolation between the k-points, spin-polarised): 2.9 min on 16 vCPUs (Intel Xeon).", "r²SCAN single point with independent-particle optics (28 atoms, 72 k-points, 1 k-point for the optics, 60 empty bands, spin-polarised): 27 s on 16 vCPUs (AMD EPYC).", "Together these used 1.7 vCPU-hours."]}}